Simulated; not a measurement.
{"title": "Sb₂(g) → Sb₂*, on Si(001)-2×1, with its top layer of As", "sort": "adsorption of a growth species", "process": "epitaxy on Si from the vapour, or its doping, pretreatment or contamination", "equation": "Sb₂(g) → Sb₂*", "surface": "Si(001)-2×1, with its top layer of As: rows of dimers, eight to a cell. It is clean. In the equation, * marks a group on the surface.", "molecules": ["diantimony"], "series": [{"series": "adsorption of a growth species, as the reaction changes (crystal: Si; face: (001)-2×1; cover: none; top layers: with its top layer of As)", "what_changes": "the reaction", "here": "Sb₂(g) → Sb₂*"}, {"series": "adsorption of a growth species, as the top layers change (reaction: Sb₂(g) → Sb₂*; crystal: Si; face: (001)-2×1; cover: none)", "what_changes": "the top layers", "here": "with its top layer of As"}], "method": {"slab": "The slab has 7 atomic layers, and was built at the bulk's r²SCAN+rVV10 lattice constants. Its lowest two layers are held, as is the underside's ending of H. The top's reconstruction and cover were chosen, and weren't tested against others. For this record DFT relaxed all but the 64 held atoms of the slab's 144 (Si₉₆As₁₆H₃₂), in a periodic cell of 15.37 by 15.37 Å at 90° (2.36 nm²) that is 25 Å high.", "dft": "Plane-wave PAW DFT in our DFT code, with a cutoff of 510 eV (around which the plane waves fade out), the single k-point (0.25, 0.25), Gaussian smearing of 0.02 eV and a dipole correction. Each gas is one molecule in a box, at the same cutoff. Structures were converged on r²SCAN+rVV10's own forces, to 0.03 eV/Å unless a doubt says otherwise, by our optimiser, in which a learned potential only chooses the next point. Each energy is then a single point with a search for lower electronic states, magnetic ones included. The values in HSE06-D3(BJ), rev-vdW-DF2, RPBE and ωB97M-V are such single points on r²SCAN+rVV10's structures, and not those methods' own minima or saddles. RPBE has no dispersion term, so can put a state that dispersion binds, as it does a large adsorbed molecule, far too high.", "search": "Where a state's sites or forms were searched, that was done with the potential PET-MAD (PET-MAD-S 1.6, learned from r²SCAN without spin), with D3(BJ) added. DFT relaxed the lowest few, and its lowest is given, passing over any that were seen to have split or swapped atoms. A lower form may exist. Further starts, with the molecule across two opened dimers, were built by rule. The potential also began with the molecule inside the surface's bonds, and from the forms that like molecules took on like faces."}, "known_errors": ["This sort of step hasn't been checked against measurements. Where 17 of our saddles' energies from the gas were set against experiments, mostly for small molecules on silicon and metals, r²SCAN+rVV10 was off by 0.38 eV on average (70% of their mean size), and too low in 16. On the same structures the error was 0.30 eV (55%) in rev-vdW-DF2, 0.28 eV (51%) in RPBE.", "On our structures, mostly of non-metals, VASP's single points repeated 133 of r²SCAN+rVV10's barriers to 0.008 eV on average (1% of their mean size), and 159 reaction energies to 0.012 eV (1%). A finer k-mesh moved such values by under 0.01 eV on average (under 1%), and by 0.17 eV at most.", "Energies are electronic ones, extrapolated to no smearing, with no zero-point, thermal or entropy terms and no spin–orbit coupling. They hold for this slab and coverage, and the slab's size wasn't varied for this case."], "doubts": ["Some of these results are doubtful; see the notes after them."], "values": [{"quantity": "adsorption energy", "definition": "The energy with the molecule in the lowest place that was found, less that of the surface and the molecule apart, so it's negative where it binds. No path from the gas was calculated.", "eV": {"r²SCAN+rVV10": -3.03, "HSE06-D3(BJ)": -3.51, "rev-vdW-DF2": -2.69, "RPBE": -1.79, "ωB97M-V": -3.09}, "agreement": "The slab's 4 methods with dispersion agree on the sign, and span 0.82 eV, or 27% of r²SCAN+rVV10's value. RPBE, without dispersion, has the same sign as r²SCAN+rVV10."}], "notes": ["In ωB97M-V the atoms' moments differ much from r²SCAN+rVV10's in the state “Sb₂ in the gas”."], "states": {"about": "All of these are r²SCAN+rVV10's, unless a key names another method. An atom's number is its place in the cell, and a bonded neighbour is any atom within about 1.3 times the sum of the covalent radii, which at a saddle can be a mere contact. Bader's charges are left out where their basins were doubtful, and on a slab with covalent bonds between like atoms, where their signs can mislead. Löwdin's are on another scale, and are too positive by the electrons that their orbitals miss, as their mean shows. A slab's gap and edges are those of the whole thin slab at its k-points, surface states and underside included, so they aren't the material's own. Those points omit Γ, so they can overstate even the slab's gap, and serve only to compare states. Where a molecule has no bound empty level, its LUMO is a state of its box. The dipole is the whole cell's, and is positive where its positive end is on top.", "each": [{"state": "the surface", "formula": "Si₉₆As₁₆H₃₂", "forms_relaxed_by_dft": 2, "loewdin_charges_e": {"mean of all atoms": 0.04}, "gap_eV": {"r²SCAN+rVV10": 1.83, "HSE06-D3(BJ)": 2.25}, "band_edges_from_the_vacuum_eV": {"r²SCAN+rVV10": {"highest_filled": -5.87, "lowest_empty": -4.05}, "HSE06-D3(BJ)": {"highest_filled": -6.08, "lowest_empty": -3.84}}, "dipole_e_Å": -0.67}, {"state": "Sb₂ in the gas", "formula": "Sb₂", "bonded_neighbours_Å": {"Sb1": "Sb2 2.48", "Sb2": "Sb1 2.48"}, "loewdin_charges_e": {"Sb1": 0.05, "Sb2": 0.05, "mean of all atoms": 0.05}, "homo_lumo_gap_eV": {"r²SCAN+rVV10": 2.58, "HSE06-D3(BJ)": 3.0}}, {"state": "Sb₂ on the surface", "formula": "Si₉₆Sb₂As₁₆H₃₂", "forms_relaxed_by_dft": 10, "bonded_neighbours_Å": {"Sb145": "As11 2.67, As12 2.67, Sb146 2.94", "Sb146": "As15 2.67, As16 2.67, Sb145 2.94"}, "loewdin_charges_e": {"Sb145": 0.23, "Sb146": 0.23, "mean of all atoms": 0.04}, "gap_eV": {"r²SCAN+rVV10": 1.8, "HSE06-D3(BJ)": 2.22}, "band_edges_from_the_vacuum_eV": {"r²SCAN+rVV10": {"highest_filled": -5.68, "lowest_empty": -3.89}, "HSE06-D3(BJ)": {"highest_filled": -5.89, "lowest_empty": -3.67}}, "dipole_e_Å": -0.46, "positions_Å": "As11 7.41 7.74 15.18; As12 11.81 7.74 15.18; As15 7.41 11.48 15.18; As16 11.81 11.48 15.18; Sb145 9.61 8.14 16.64; Sb146 9.61 11.08 16.64"}]}, "notes_on_the_results": {"doubts": ["With the molecule on it, the slab's own As11–As12 and As15–As16 parted, so the adsorption energy includes that opening."]}, "run_times": ["relaxations with the learned potential PET-MAD and D3(BJ), 3 runs (146 atoms): 48 to 456 s each on 8 vCPUs (AMD EPYC, Intel Xeon).", "r²SCAN+rVV10 relaxation in our DFT code, with the learned potential PET-MAD choosing the steps, 13 runs (144 to 146 atoms): 119 to 3,313 s each on 16 vCPUs (AMD EPYC, AMD EPYC 9755, Intel Xeon, Intel Xeon 6975P-C, Intel Xeon Platinum 8488C).", "r²SCAN+rVV10 single point in our DFT code, with a search for lower electronic states, 13 runs (144 to 146 atoms): 110 to 682 s each on 16 vCPUs (AMD EPYC, Intel Xeon).", "rev-vdW-DF2 single point in our DFT code, with a search for lower electronic states, 2 runs (144 to 146 atoms): 76 to 100 s each on 16 vCPUs (AMD EPYC).", "RPBE single point in our DFT code, with a search for lower electronic states, 2 runs (144 to 146 atoms): 66 to 123 s each on 16 vCPUs (AMD EPYC, Intel Xeon).", "HSE06-D3(BJ) single point in our DFT code, with a search for lower electronic states (144 atoms): 1,357 s on 16 vCPUs (Intel Xeon Platinum 8375C).", "a run of our DFT code that needed more memory (144 atoms): 3,119 s on 16 vCPUs (Intel Xeon).", "ωB97M-V single point in our DFT code, with a search for lower electronic states (144 atoms): 4,180 s on 32 vCPUs (Intel Xeon).", "r²SCAN+rVV10 relaxation of a molecule in our DFT code, with the learned potential PET-MAD choosing the steps (2 atoms): 13 s on 8 vCPUs (AMD EPYC).", "r²SCAN+rVV10 single point of a molecule in our DFT code, with a search for lower electronic states (2 atoms): 21 s on 8 vCPUs (AMD EPYC).", "rev-vdW-DF2 single point of a molecule in our DFT code, with a search for lower electronic states (2 atoms): 13 s on 8 vCPUs (AMD EPYC).", "RPBE single point of a molecule in our DFT code, with a search for lower electronic states (2 atoms): 8 s on 8 vCPUs (AMD EPYC).", "HSE06-D3(BJ) single point of a molecule in our DFT code, with a search for lower electronic states (2 atoms): 14 s on 8 vCPUs (AMD EPYC).", "ωB97M-V single point of a molecule in our DFT code, with a search for lower electronic states (2 atoms): 98 s on 8 vCPUs (AMD EPYC).", "HSE06-D3(BJ) single point in our DFT code, with a search for lower electronic states (146 atoms): 25 s on one H100.", "ωB97M-V single point in our DFT code, with a search for lower electronic states (146 atoms): 83 s on one H100."]}